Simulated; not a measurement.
{"material": "amorphous Al₇₄Zr₁₆Nb₁₀ oxide", "family": "amorphous high-κ oxides", "design": {"base": "Al", "second": "Zr", "second_percent": 16, "third": "Nb", "third_percent": 10, "fourth": null, "fourth_percent": 0, "nitrogen": 0}, "nominal_atomic_percent": {"Al": 27.61, "Nb": 3.73, "O": 62.69, "Zr": 5.97}, "method": "One cell of this glass, which learned potentials quenched from the melt and DFT then relaxed. One cell's values scatter about the glass's. Springs kept the hot anions from pairing. So fast a quench leaves more disorder than a real glass has, and the composition may really crystallise or unmix. VASP then calculated the cells in r²SCAN+rVV10 at one k-point, without spin. A cell counts as relaxed if no force is over 0.15 eV/Å. A learned potential proposes how the ions follow a strain or a field, and directions in which it slides are pinned. That can leave one cell's modulus a fifth too high. The moduli are Voigt's averages, an upper bound. Neighbours are counted within 1.32 times the cation's usual distance to its three nearest anions, and their means are over the cations. The mean bond length averages each kind of bond's median. The formation energy is from the elements' crystals and molecules, whose runs had their own cutoff and k-meshes, with no correction. The electrons' responses are plain r²SCAN's. The spectrum is of independent electrons on a finer mesh, with the empty bands raised by HSE06's shift. Tauc's line is fitted where α is 30,000 to 200,000 per cm, and no gap is given where it ends well below the cells' lowest transitions. The index is at 633 nm, from ε∞ in a finite field, with that spectrum's dispersion.", "check_against_measurements": {"summary": "Against measurements on dense films and bulk glasses of oxides and oxynitrides, this method's mean error, and its root-mean-square error in a change, were: density 1% low and 5% (45 cases); Young's modulus 18% low and 21% (29 cases); index 1% high and 3% (34 cases); dielectric constant κ 3% low and 37% (76 cases); Tauc gap 13% low and 23% (31 cases, and 1 with no value). Over amorphous materials of all sorts, they were 1% high and 2% for 50 bond lengths, and 1% high and 13% for 53 coordination numbers. No formation energy or thermal conductivity was compared.", "properties": {"density": {"bar": "met", "least_change_taken_as_resolved": "12%"}, "Young's modulus": {"bar": "missed, with an error in a change of 21% (23% among films), against a bar of 11% and 64% for predicting no change", "least_change_taken_as_resolved": "26%"}, "refractive index": {"bar": "missed, with an error in a change of 4.1% among films, against a bar of 3.5% and 19% for predicting no change", "least_change_taken_as_resolved": "7%"}, "dielectric constant κ": {"bar": "missed, with an error in a change of 37% (45% among films), against a bar of 15% and 90% for predicting no change", "least_change_taken_as_resolved": "57%"}, "Tauc gap": {"bar": "missed, with an error in a change of 23%, against a bar of 9% and 39% for predicting no change", "least_change_taken_as_resolved": "26%"}, "mean bond length": {"bar": "missed, with an error in a change of 2.7% among films, against a bar of 2% and 22% for predicting no change", "least_change_taken_as_resolved": "4%"}, "mean coordination number": {"bar": "missed, with an error in a change of 13% (15% among films), against a bar of 10% and 69% for predicting no change", "least_change_taken_as_resolved": "17%"}}}, "atoms_in_the_cell": {"Al": 28, "Nb": 4, "O": 64, "Zr": 6}, "density_g_per_cm3": 3.909, "youngs_modulus_gpa": 141.38, "mean_coordination": 5.026, "mean_bond_length_angstrom": 1.9, "formation_energy_ev_per_atom": -3.251, "static_dielectric_constant": 12.271, "refractive_index": 1.856, "tauc_gap_ev": 4.606, "bulk_modulus_gpa": 118.593, "shear_modulus_gpa": 54.322, "electronic_dielectric_constant": 3.356, "hse06_gap_between_levels_at_gamma_ev": 4.772, "failures": [], "structure_from_the_learned_potential": {"cubic_cell_side_angstrom": 10.472, "positions_angstrom": {"Al": [[10.257, 0.275, 4.995], [6.375, 2.765, 1.389], [2.866, 3.024, 8.724], [8.35, 0.036, 2.494], [10.306, 2.118, 7.622], [6.296, 5.667, 8.272], [8.287, 9.011, 0.437], [3.544, 6.935, 2.548], [2.656, 8.26, 0.256], [2.711, 8.971, 7.547], [3.412, 4.32, 5.963], [3.316, 6.134, 8.542], [4.048, 0.453, 9.132], [1.261, 2.775, 3.744], [8.889, 5.533, 0.209], [1.553, 8.292, 4.676], [8.323, 7.318, 8.236], [10.322, 7.972, 6.7], [0.289, 7.647, 9.332], [5.385, 2.312, 4.782], [0.34, 8.136, 2.0], [5.621, 5.053, 3.872], [8.374, 2.899, 3.814], [5.617, 9.758, 4.27], [2.721, 10.36, 2.818], [7.139, 8.235, 5.907], [7.745, 0.892, 6.018], [4.115, 7.21, 5.556]], "Nb": [[8.509, 6.25, 3.499], [0.21, 4.944, 5.658], [6.505, 2.497, 8.467], [1.276, 0.355, 10.446]], "O": [[0.959, 6.778, 5.767], [0.352, 1.221, 1.242], [8.621, 8.431, 6.866], [1.178, 1.328, 4.894], [1.931, 7.271, 1.685], [3.767, 0.052, 7.459], [10.466, 9.037, 5.245], [3.484, 7.336, 7.224], [7.879, 5.96, 1.612], [2.584, 3.991, 10.24], [4.26, 7.754, 0.975], [2.721, 1.474, 9.881], [4.642, 5.482, 5.37], [7.36, 4.604, 3.82], [3.034, 4.609, 7.678], [1.955, 4.095, 4.946], [2.517, 9.399, 5.737], [2.903, 10.04, 1.096], [7.628, 7.582, 4.258], [5.0, 1.686, 1.525], [4.924, 6.008, 9.311], [6.779, 6.99, 7.283], [1.457, 3.649, 2.2], [3.275, 5.263, 1.933], [2.686, 1.687, 3.016], [4.189, 2.781, 5.997], [5.552, 4.293, 1.107], [10.041, 3.525, 4.184], [8.701, 2.512, 8.525], [10.428, 3.863, 7.065], [7.085, 2.642, 10.273], [6.704, 8.287, 0.671], [10.29, 6.676, 3.066], [0.96, 8.688, 7.922], [7.936, 2.505, 2.152], [7.153, 2.266, 5.001], [9.137, 0.91, 3.786], [5.408, 8.304, 5.332], [4.221, 9.459, 3.109], [1.824, 2.13, 7.472], [9.036, 5.682, 5.329], [9.965, 6.62, 8.015], [9.473, 1.046, 6.418], [5.499, 0.037, 9.927], [8.27, 0.304, 0.678], [6.426, 4.103, 7.561], [2.096, 6.778, 9.644], [4.748, 0.716, 4.847], [9.829, 4.057, 0.328], [2.972, 7.255, 4.202], [0.097, 1.114, 9.162], [8.982, 8.393, 9.488], [4.603, 2.363, 8.728], [9.167, 8.903, 2.018], [3.054, 9.288, 9.31], [7.161, 9.93, 5.296], [6.639, 10.15, 2.774], [6.707, 1.046, 7.405], [5.336, 6.454, 2.857], [1.314, 9.284, 3.14], [7.605, 5.944, 9.493], [10.292, 6.585, 0.348], [4.92, 3.469, 3.531], [0.802, 8.912, 0.219]], "Zr": [[9.121, 2.137, 0.025], [3.582, 3.201, 1.741], [5.858, 6.327, 0.803], [1.41, 5.217, 0.913], [5.281, 9.775, 1.239], [2.957, 1.05, 5.977]]}}, "structure_relaxed_by_dft": {"cubic_cell_side_angstrom": 10.466, "positions_angstrom": {"Al": [[10.252, 0.281, 4.988], [6.36, 2.77, 1.405], [2.869, 3.027, 8.72], [8.355, 0.013, 2.506], [10.298, 2.126, 7.625], [6.294, 5.66, 8.258], [8.28, 9.003, 0.435], [3.545, 6.931, 2.545], [2.656, 8.265, 0.255], [2.71, 8.976, 7.539], [3.405, 4.317, 5.959], [3.316, 6.136, 8.536], [4.049, 0.465, 9.124], [1.261, 2.78, 3.747], [8.883, 5.536, 0.207], [1.549, 8.29, 4.669], [8.315, 7.316, 8.225], [10.315, 7.971, 6.69], [0.293, 7.643, 9.323], [5.389, 2.308, 4.779], [0.338, 8.113, 1.992], [5.616, 5.046, 3.862], [8.375, 2.894, 3.818], [5.616, 9.752, 4.265], [2.722, 10.35, 2.819], [7.132, 8.236, 5.905], [7.742, 0.886, 6.027], [4.11, 7.209, 5.551]], "Nb": [[8.5, 6.247, 3.494], [0.201, 4.946, 5.665], [6.512, 2.479, 8.47], [1.269, 0.357, 10.448]], "O": [[0.959, 6.783, 5.759], [0.344, 1.222, 1.257], [8.616, 8.435, 6.86], [1.185, 1.322, 4.886], [1.935, 7.27, 1.679], [3.771, 0.049, 7.45], [10.457, 9.039, 5.239], [3.482, 7.338, 7.219], [7.87, 5.956, 1.603], [2.581, 3.99, 10.228], [4.254, 7.746, 0.968], [2.716, 1.48, 9.886], [4.636, 5.48, 5.36], [7.359, 4.604, 3.818], [3.035, 4.611, 7.672], [1.948, 4.09, 4.949], [2.508, 9.396, 5.734], [2.9, 10.033, 1.094], [7.625, 7.584, 4.257], [4.991, 1.669, 1.519], [4.921, 6.008, 9.3], [6.772, 6.986, 7.272], [1.454, 3.644, 2.202], [3.261, 5.259, 1.941], [2.687, 1.68, 3.014], [4.191, 2.784, 5.988], [5.534, 4.291, 1.1], [10.035, 3.528, 4.196], [8.696, 2.51, 8.532], [10.426, 3.866, 7.08], [7.073, 2.62, 10.283], [6.7, 8.286, 0.679], [10.296, 6.64, 3.058], [0.958, 8.685, 7.915], [7.933, 2.527, 2.149], [7.155, 2.257, 5.003], [9.145, 0.917, 3.771], [5.403, 8.3, 5.325], [4.222, 9.448, 3.102], [1.829, 2.133, 7.471], [9.016, 5.677, 5.333], [9.96, 6.617, 8.002], [9.473, 1.056, 6.41], [5.506, 0.032, 9.906], [8.271, 0.297, 0.694], [6.428, 4.088, 7.564], [2.094, 6.781, 9.634], [4.745, 0.715, 4.842], [9.826, 4.061, 0.339], [2.97, 7.254, 4.197], [0.104, 1.122, 9.16], [8.976, 8.384, 9.482], [4.596, 2.356, 8.72], [9.162, 8.877, 2.019], [3.045, 9.295, 9.305], [7.161, 9.927, 5.285], [6.641, 10.143, 2.777], [6.718, 1.018, 7.422], [5.331, 6.447, 2.849], [1.315, 9.272, 3.13], [7.605, 5.942, 9.478], [10.286, 6.593, 0.351], [4.94, 3.454, 3.516], [0.799, 8.905, 0.22]], "Zr": [[9.108, 2.144, 0.05], [3.561, 3.187, 1.723], [5.854, 6.33, 0.794], [1.411, 5.224, 0.917], [5.282, 9.786, 1.237], [2.959, 1.055, 5.972]]}}, "run_times": ["melt and quench on the learned potential PET-MAD-S 1.6 (with VASP's single points, to correct its pressure), 6 runs (96 to 102 atoms): 5,829 to 11,498 s each on 4 vCPUs (AMD EPYC, Intel Xeon).", "r²SCAN+rVV10 relaxation in VASP, 6 runs (96 to 102 atoms): 209 to 369 s each on 16 vCPUs (AMD EPYC, Intel Xeon).", "r²SCAN response to a field in VASP, 4 runs (96 to 102 atoms): 649 to 1,928 s each on 16 vCPUs (AMD EPYC, Intel Xeon).", "r²SCAN+rVV10 force constants in VASP, 4 runs (96 to 102 atoms): 401 to 629 s each on 16 vCPUs (AMD EPYC, Intel Xeon).", "r²SCAN+rVV10 elastic constants in VASP, 6 runs (96 to 102 atoms): 718 to 1,070 s each on 16 vCPUs (AMD EPYC, Intel Xeon).", "HSE06 levels in VASP, 4 runs (96 to 102 atoms): 94 to 204 s each on 16 vCPUs (AMD EPYC, Intel Xeon).", "r²SCAN optical spectrum in VASP, 4 runs (96 to 102 atoms): 454 to 667 s each on 16 vCPUs (AMD EPYC)."]}